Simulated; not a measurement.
{"formula": "Na2Al(OH)4Cl", "space_group": "P4/nmm", "property": "lattice thermal conductivity", "of": {"temperature_K": 300}, "method": {"name": "the phonons' Boltzmann equation with three-phonon, four-phonon and isotope scattering, and wave-like tunnelling between branches, on forces from r²SCAN", "program": "The DFT code, phono3py 4.13 and FourPhonon 1.3, with our own scripts for the force constants", "known_error": "In our tests near 300 K, some in PBEsol, crystals that were too anharmonic for this method or had imaginary modes came out at 0.3 to 4 times the measured value."}, "notes": ["The crystal is taken as perfectly ordered, and any mixing of its elements on one kind of site, as in a solid solution, would usually lower the conductivity, and greatly if their masses differ widely.", "Wavevectors q are in the reciprocal axes of the conventional cell.", "The remaining notes are on the crystal's structure and ground state.", "The gap in r²SCAN is typically 20 to 30% too narrow, by our tests."], "caution": "Some of these results are doubtful; see the notes after them.", "structure": {"origin_choice": 2, "cell": {"a": 7.509, "c": 4.999}, "sites": [["Na", "4d", 0, 0, 0], ["Al", "2b", 0.75, 0.25, 0.5], ["O", "8i", 0.25, 0.5641, 0.2836], ["H", "8i", 0.25, 0.0424, 0.3926], ["Cl", "2c", 0.25, 0.25, 0.7355]], "relaxed_in": "r²SCAN", "starting_structure": "a calculated one from the Materials Project"}, "values": {"conductivity_W_per_m_K": null}, "ground_state": {"method": "r²SCAN", "program": "dft", "energy_above_hull_meV_per_atom": 6, "magnetic_order": "none"}, "notes_on_the_results": {"notes": ["The conductivity isn't settled, since the calculation gives its phonons a mean width of 10.4% of their frequencies, which is too wide for the method, whose limit is 8%. That width may be the method's error, since the crystal has stiff bonds, with phonons up to 3714 cm⁻¹, and where such bonds swing, as in a molecular ion, this method can overstate four-phonon scattering. Without four-phonon scattering, whose calculated rates are unsure once they are so high, the mean width would be 2.7%. The fitted force constants give no imaginary phonon.", "The solution itself came to 2.62 W/(m K), as a mean over directions. That and the figures below may be far off, and count as no values. In our tests, crystals that were too anharmonic mostly came out at 0.4 to 0.9 times their measured conductivities, but CuI at 4 times. The force constants were fitted to the forces in 58 randomly displaced supercells, with Born charges found by perturbation theory with r²SCAN.", "By direction, the solution came to 2.53 W/(m K) in the plane of a and b, and 2.81 along c.", "The heat capacity is 2.26 MJ/(m³ K). In displacements as large as classical thermal motion's, the cubic forces are 21% of the harmonic ones. The strongest bonds set that figure, which says little of a loosely held atom. Over all the modes, most of which carry little heat, the phonons' widths are on average 10.4% of their frequencies, and would be 2.7% without four-phonon scattering. Four-phonon collisions make 22% of the scattering of those that carry the heat.", "Half of the heat is carried by phonons below 63 cm⁻¹, and nine tenths below 186, in a spectrum that reaches 3714 and whose widest gap runs from 1060 to 3655. Half is carried by free paths of over 9.7 nm, in modes that hold 1.6% of the heat capacity. Half is carried by phonons that are faster than 2.6 km/s, and half by those that live longer than 3.4 ps. These medians follow whichever modes still carry the heat, so more scattering can raise them.", "By frequency, 33% of the heat is carried below 50 cm⁻¹, and from there, in steps of 25 cm⁻¹, the shares are 26, 14, 8, 4, 4, 3, 3 and 1%, with 4% above 250. By branch, counted from the lowest at each wavevector, the first 6 carry 29, 16, 24, 3, 2 and 2%, and the other 66 together 24%.", "These are the 8 modes with the largest shares of the heat on this mesh of 225 wavevectors, each with its number of equivalent wavevectors, its frequency, speed and lifetime, and their joint share: branch 3 at q = (1/5, 0, 0), ×4, 44 cm⁻¹, 4.8 km/s, 9.8 ps, 6.5%; branch 1 at q = (1/5, 0, 1/9), ×8, 30 cm⁻¹, 2.6 km/s, 17 ps, 5.1%; branch 3 at q = (1/5, 0, 1/9), ×8, 63 cm⁻¹, 5.1 km/s, 3.5 ps, 4.0%; branch 3 at q = (0, 0, 1/9), ×2, 38 cm⁻¹, 5.1 km/s, 13 ps, 3.5%; branch 1 at q = (1/5, 1/5, 0), ×4, 34 cm⁻¹, 2.6 km/s, 20 ps, 3.1%; branch 3 at q = (1/5, 1/5, 1/9), ×8, 77 cm⁻¹, 4.6 km/s, 2.7 ps, 2.2%; branch 1 at q = (1/5, 0, 2/9), ×8, 47 cm⁻¹, 3.0 km/s, 6.6 ps, 2.0%; branch 2 at q = (1/5, 1/5, 1/9), ×8, 42 cm⁻¹, 2.8 km/s, 6.1 ps, 2.0%. The modes nearest Γ also stand for the longer waves that the mesh misses, so their shares, and those of the lowest frequencies, depend on the mesh. The four-phonon rates are sampled at random, so the lifetime and share of a mode that is scattered mostly that way can be far off.", "It would be 29% higher without four-phonon scattering, the same with one isotope of each element, and the same by relaxation times. Tunnelling between modes gives 30% of it, or 0.78 W/(m K), which is left out of the shares of the heat above. Our own correction for the longest sound waves, which phono3py's mesh samples poorly, gives 10% of the conductivity. In grains of 100 nm, whose walls scatter every phonon, it is 2.36 W/(m K), or 90% as much. That includes 0.78 W/(m K) of tunnelling, which was calculated again with the walls' scattering added to the modes' widths. Of the heat in those grains, tunnelling aside, half is carried below 71 cm⁻¹ and nine tenths below 195, and the lowest three branches carry 64%. With tunnelling, the conductivity within such a grain is 2.27 W/(m K) along a, 2.27 along b and 2.54 along c. Tunnelling isn't calculated again for the mean values without four-phonon scattering and with one isotope of each element, but is held at 0.78 W/(m K).", "By the fitted force constants, the lowest optical mode at Γ is 97 cm⁻¹, moving the atoms mostly perpendicular to c, with 89% of its kinetic energy on Na and 11% on O; and the lowest mode of the waves that double the cell, at X, is 61 cm⁻¹, moving the atoms mostly perpendicular to c, with 31% of its kinetic energy on O, 28% on Na, 27% on Cl and 12% on Al. A mode can be low because its atoms are heavy, so these shares needn't show which atom is held most loosely.", "At 300 K its phonons are strongly damped. Heat then also shifts their frequencies, which is left out, and can change the value by a third or more. The widths and the four-phonon share may be too high, and the conductivity too low, since the crystal has stiff bonds, with phonons up to 3714 cm⁻¹, and where such bonds swing, as in a molecular ion, this method can overstate four-phonon scattering. Hydrogen's zero-point motion is large, and its effect on the force constants is left out. In our test, r²SCAN gave LiH 1.5 times its measured conductivity, and NaH 3 times a pressed pellet's.", "A separate calculation of its harmonic spectrum, by frozen waves, found no imaginary mode at its own wavevectors."]}, "run_times": {"this_property": ["Drawing of randomly displaced supercells: 2 s on 4 vCPUs (AMD EPYC).", "r²SCAN single point, 52 runs: from 7 s (120 atoms, 2 k-points) to 20 s (120 atoms, 2×2×2 k-mesh) on 16 vCPUs (AMD EPYC), summing to 8.3 min.", "r²SCAN single point, 10 runs: from 14 s (96 atoms, 2 k-points) to 23 s (72 atoms, 4 k-points) on 4 vCPUs (AMD EPYC), summing to 2.8 min.", "r²SCAN DFPT permittivity and Born charges with their ground state (24 atoms, 45 k-points, further k-points of its own for the field's response): 9 s on 16 vCPUs (AMD EPYC).", "phono3py and FourPhonon, phonon Boltzmann transport with three-phonon scattering and randomly sampled four-phonon processes, after a fit of force constants to given forces (24 atoms, 225 three-phonon q-points): 2.5 min on 16 vCPUs (Intel Xeon).", "Together these used 3.1 vCPU-hours."]}}